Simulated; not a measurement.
{"formula": "Na6O(PO4)Br", "space_group": "F-43m", "property": "electric field gradients and quadrupole couplings", "method": {"name": "r²SCAN", "program": "dft", "known_error": "In our tests on 74 crystals, 83 quadrupole couplings of various elements lay typically 10% from the measured ones, and within 25% four times in five, though small ones can be far off."}, "notes": ["The gradients are for atoms at rest. Vzz is the tensor's principal value of largest size. A coupling is the size of eQVzz/h, for the isotope's tabulated quadrupole moment Q (Stone, IAEA, INDC(NDS)-0833, 2021). A site's number counts its element's sites in the structure's order.", "The remaining notes are on the crystal's structure and ground state.", "The gap in r²SCAN is typically 20 to 30% too narrow, by our tests."], "values": {"sites": {"Na": {"Vzz_1e21_V_per_m2": 2.53, "asymmetry": 0.18, "Vzz_axis": "along ⟨110⟩", "isotope": "23Na", "quadrupole_coupling_size_MHz": 6.37, "highest_NQR_line_MHz": 3.2}, "P": {"Vzz_1e21_V_per_m2": 0.0}, "O1": {"Vzz_1e21_V_per_m2": 0.0}, "O2": {"Vzz_1e21_V_per_m2": 9.05, "asymmetry": 0.0, "isotope": "17O", "quadrupole_coupling_size_MHz": 5.6, "highest_NQR_line_MHz": 1.68}, "Br": {"Vzz_1e21_V_per_m2": 0.0}}}, "structure": {"cell": {"a": 9.378}, "sites": [["Na", "24f", 0.2359, 0, 0], ["P", "4c", 0.25, 0.25, 0.25], ["O", "4a", 0, 0, 0], ["O", "16e", 0.3456, 0.3456, 0.3456], ["Br", "4d", 0.75, 0.75, 0.75]], "relaxed_in": "r²SCAN", "starting_structure": "a calculated one, made by putting other elements into a structure from the Materials Project or the Crystallography Open Database and relaxing it with the learned potential PET-OMat"}, "ground_state": {"method": "r²SCAN", "program": "dft", "energy_above_hull_meV_per_atom": 18, "magnetic_order": "none"}, "run_times": {"this_property": ["r²SCAN single point with electric field gradients (13 atoms, 6×6×6 k-mesh): 8 s on 4 vCPUs (Intel Xeon)."]}}